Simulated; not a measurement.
{"formula": "BaSr2Al4", "space_group": "Immm", "property": "Bader charges", "method": {"name": "r²SCAN, with Bader's analysis of the density", "program": "our DFT code", "known_error": "In our tests on over 100 crystals, our DFT code's and VASP's mean charges of an element differed by 0.01 e in the median, and by about 0.3 e at most, in perchlorates, where our DFT code's match a calculation with all the electrons."}, "notes": ["Sites are numbered by element in the order of the structure's list, and are given only where an element's atoms differ by 0.05 e or more.", "A Bader charge is not an oxidation state: in a salt it's usually smaller, and in an alloy it also counts how the atoms share the space.", "Our own script averages the atoms' charges, and gives any maximum of the density on a bond between two like atoms of a non-metal or metalloid to those atoms.", "Electrons between the atoms, as in an electride, count as an atom's unless the density has a maximum there."], "structure": {"cell": {"a": 4.57, "b": 5.062, "c": 19.99}, "sites": [["Ba", "2a", 0, 0, 0], ["Sr", "4j", 0.5, 0, 0.1851], ["Al", "4i", 0, 0, 0.4323], ["Al", "4j", 0.5, 0, 0.366]], "relaxed_in": "r²SCAN", "starting_structure": "a calculated one from the Alexandria database"}, "values": {"mean_charges_e": {"Ba": 1.2, "Sr": 1.31, "Al": -0.95}, "charges_of_unlike_sites_e": {"Al1": -0.73, "Al2": -1.17}, "mean_basin_volumes_Å3": {"Ba": 29.9, "Sr": 24.8, "Al": 37.9}}, "ground_state": {"method": "r²SCAN", "program": "our DFT code", "energy_above_hull_meV_per_atom": 64, "magnetic_order": "none"}, "run_times": {"this_property": ["Our DFT code, r²SCAN single point with Bader charges (7 atoms, 384 k-points): 19 s on 4 vCPUs (AMD EPYC)."]}}